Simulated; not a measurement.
{"formula": "SrYCuS3", "space_group": "Cmcm", "property": "spin–orbit splittings at the band edges", "method": {"name": "r²SCAN with spin–orbit coupling", "program": "dft", "known_error": "In our tests on 11 semiconductors with no atom heavier than tellurium, r²SCAN's split-off energies were typically 5% under the measured ones (in Carrier and Wei, arXiv:cond-mat/0403409), while its gaps are usually too narrow, and its spin splittings have had only one test against measurement (Sakano et al., arXiv:1205.3005)."}, "notes": ["The bands, and so the gap, were made self-consistent with spin–orbit coupling, with no atom moved.", "The crystal has an inversion, which with time reversal keeps every level twofold, so no band's spins are split.", "Coordinates of k are in the reciprocal axes of the conventional cell.", "The remaining notes are on the crystal's structure and ground state.", "r²SCAN puts Cu's and Ag's filled d levels too high, so such a compound's gap is typically 0.6 to 1.1 eV too narrow, and can close."], "values": {"r²SCAN_gap_without_the_coupling_eV": 1.56, "r²SCAN_gap_with_the_coupling_eV": 1.55, "valence_top_at": "Γ", "conduction_bottom_at": "zone-boundary point k = (0, 1, 0)", "valence_spin_splitting_meV": 0, "valence_spin_splitting_coefficient_α_eV_Å": 0, "conduction_spin_splitting_meV": 0, "conduction_spin_splitting_coefficient_α_eV_Å": 0}, "structure": {"cell": {"a": 3.935, "b": 13.002, "c": 10.223}, "sites": [["Sr", "4c", 0, 0.2515, 0.25], ["Y", "4a", 0, 0, 0], ["Cu", "4c", 0, 0.5276, 0.25], ["S", "4c", 0, 0.9245, 0.25], ["S", "8f", 0, 0.3638, 0.5701]], "relaxed_in": "r²SCAN", "starting_structure": "a calculated one from the Alexandria database"}, "ground_state": {"method": "r²SCAN", "program": "dft", "energy_above_hull_meV_per_atom": 0, "magnetic_order": "none"}, "notes_on_the_results": {"notes": ["Without the coupling, the valence edge at Γ has three levels within 142 meV. With it, the second pair of levels there lies 51 meV lower than the first, and the third 142 meV lower. The closest fit to one threefold level has a split-off energy of 15 meV. That doesn't count as a value, since unrelated levels can fit so small an energy by chance.", "Without the coupling, the conduction edge isn't a threefold level that lies clear of the other bands, so it gets no split-off energy."]}, "run_times": {"this_property": ["r²SCAN+SOC single point with band energies (12 atoms, 48 k-points, with a search for the band edges over many further k-points): 16 s on 16 vCPUs (AMD EPYC)."]}}